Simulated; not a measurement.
{"formula": "Mg14NiMnO16", "space_group": "Pmmm", "property": "orbital make-up of the electronic states", "method": {"name": "r²SCAN+U (U = 2.4 eV on Ni and 1.7 eV on Mn), with Löwdin's projections of the states", "program": "our DFT code", "known_error": "In our tests on eleven compounds of Cr to Ni, VASP's U, which acts on other orbitals than our DFT code's, gave the d states 1 to 9 points more of the valence edge, in one made the lowest empty state another band's, and moved the d states' centre up by up to 0.4 eV and the anion's p down by up to 0.6 in the five where those were compared, while another choice of orbitals often changes a share by 10 to 60% of itself."}, "notes": ["Our DFT code projects the states on free atoms' orbitals, made orthogonal by Löwdin's method, and our own script averages over energy, so counts and shares are approximate.", "A shell's centre is the mean energy of the middle 80% of its filled states, over all its element's atoms, and its marks are the means around their 10% and 90% points. Its count includes its share of the bonds, so a formally empty shell has one too.", "What a shell has below the lowest energy that is counted, as in the 2s bands of N, O and F, is left out, so its count can be short.", "Energies are from the valence-band top, and states are counted down to −12 eV. A shell may have gaps between its marks, so its centre is a mean and needn't be a level. Weight in a distant band can pull a mark far out, and the centre too.", "The U lowers the filled states of the shell that it acts on and raises the empty ones, so these figures depend on its size.", "The shares of the highest filled and the lowest empty state are means over any states that are degenerate with them. Those within 0.3 eV can differ, since a flatter band nearby can outweigh that state.", "The rest of the states lies in shells that aren't named, such as most elements' outer s, or in no orbital, as between the atoms. Most metals' empty p shells aren't projected on, so their neighbours' counts and shares take in part of that weight.", "The remaining notes are on the crystal's structure and ground state.", "In our tests on oxides, the gap in r²SCAN with a U missed measured ones by 0.5 eV on average, and was about as often too wide as too narrow.", "r²SCAN+U can choose the wrong magnetic order, or give one to a crystal that really has none."], "caution": "The crystal's structure or ground state is in some doubt; see the notes after the results.", "values": {"filled_shells": {"Ni 3d": {"electrons_per_atom": 8.3, "centre_eV": -3.83, "lower_mark_eV": -6.4, "upper_mark_eV": -2.0}, "Mn 3d": {"electrons_per_atom": 5.2, "centre_eV": -2.62, "lower_mark_eV": -5.6, "upper_mark_eV": -0.2}, "O 2p": {"electrons_per_atom": 5.5, "centre_eV": -3.97, "lower_mark_eV": -6.0, "upper_mark_eV": -2.5}}, "shares_within_0.3_eV_of_the_valence_band_top_percent": {"Mn 3d": 57, "O 2p": 38, "the rest": 5}, "shares_within_0.3_eV_of_the_conduction_band_bottom_percent": {"Ni 3d": 81, "O 2p": 13, "Mn 3d": 1, "the rest": 5}, "shares_of_the_highest_filled_state_percent": {"Mn 3d": 55, "O 2p": 42, "the rest": 4}, "shares_of_the_lowest_empty_state_percent": {"Ni 3d": 84, "O 2p": 11, "the rest": 5}}, "structure": {"cell": {"a": 4.22, "b": 8.442, "c": 8.441}, "sites": [["Mg", "1a", 0, 0, 0], ["Mg", "1e", 0, 0.5, 0], ["Mg", "2o", 0.5, 0.2495, 0], ["Mg", "2p", 0.5, 0.2467, 0.5], ["Mg", "2s", 0.5, 0, 0.2511], ["Mg", "2t", 0.5, 0.5, 0.2481], ["Mg", "4u", 0, 0.2483, 0.2497], ["Ni", "1c", 0, 0, 0.5], ["Mn", "1g", 0, 0.5, 0.5], ["O", "1b", 0.5, 0, 0], ["O", "1d", 0.5, 0, 0.5], ["O", "1f", 0.5, 0.5, 0], ["O", "1h", 0.5, 0.5, 0.5], ["O", "2m", 0, 0.2488, 0], ["O", "2n", 0, 0.2444, 0.5], ["O", "2q", 0, 0, 0.248], ["O", "2r", 0, 0.5, 0.2431], ["O", "4v", 0.5, 0.25, 0.2508]], "relaxed_in": "r²SCAN+U (U = 2.4 eV on Ni and 1.7 eV on Mn)", "starting_structure": "a calculated one from the Materials Project"}, "ground_state": {"method": "r²SCAN+U", "program": "our DFT code", "energy_above_hull_meV_per_atom": 7, "magnetic_order": "antiferromagnetic"}, "notes_on_the_results": {"notes": ["The remaining notes are on the crystal's structure and ground state.", "The lowest calculated mixture of competing phases rests on the fitted energy of Ni, with which that metal's compounds are usually off by 0.1 eV for each of its atoms, and seldom by over 0.3. Alloys and other metal-rich compounds of Ni are left out in r²SCAN+U, and one of them might lower the mixture."]}, "run_times": {"this_property": ["Our DFT code, r²SCAN+U single point with density of states (64 atoms, 3×3×3 k-mesh, 7×7×7 k-mesh for the density of states, spin-polarised): 5.3 min on 16 vCPUs (AMD EPYC)."]}}